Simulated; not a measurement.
{"formula": "Rh2Ge3Se3", "space_group": "R-3", "property": "orbital make-up of the electronic states", "method": {"name": "r²SCAN, with Löwdin's projections of the states", "program": "our DFT code", "known_error": "In our tests on 61 crystals, our DFT code and VASP agreed within 0.05 eV on a centre and 1 point on a share nine times in ten, but another choice of orbitals often changes a share by 10 to 60% of itself, and typically moves a centre by 0.1 eV, or by 0.3 for an early metal's d and 0.7 for a metal's p."}, "notes": ["Our DFT code projects the states on free atoms' orbitals, made orthogonal by Löwdin's method, and our own script averages over energy, so counts and shares are approximate.", "A shell's centre is the mean energy of the middle 80% of its filled states, over all its element's atoms, and its marks are the means around their 10% and 90% points. Its count includes its share of the bonds, so a formally empty shell has one too.", "Energies are from the valence-band top, and states are counted down to −12 eV, or −17 for Ge 4s, Ge 4p and Se 4p. A shell may have gaps between its marks, so its centre is a mean and needn't be a level. Weight in a distant band can pull a mark far out, and the centre too.", "The shares of the highest filled and the lowest empty state are means over any states that are degenerate with them. Those within 0.3 eV can differ, since a flatter band nearby can outweigh that state.", "The rest of the states lies in shells that aren't named, such as most elements' outer s, or in no orbital, as between the atoms. Most metals' empty p shells aren't projected on, so their neighbours' counts and shares take in part of that weight.", "These states are calculated without spin–orbit coupling, which would split Se 4p."], "values": {"filled_shells": {"Rh 4d": {"electrons_per_atom": 8.2, "centre_eV": -3.19, "lower_mark_eV": -5.5, "upper_mark_eV": -1.8}, "Ge 4s": {"electrons_per_atom": 1.5, "centre_eV": -8.62, "lower_mark_eV": -11.0, "upper_mark_eV": -4.0}, "Ge 4p": {"electrons_per_atom": 2.3, "centre_eV": -3.81, "lower_mark_eV": null, "upper_mark_eV": -1.4}, "Se 4p": {"electrons_per_atom": 4.3, "centre_eV": -3.97, "lower_mark_eV": -7.2, "upper_mark_eV": -1.5}}, "shares_within_0.3_eV_of_the_valence_band_top_percent": {"Se 4p": 51, "Ge 4p": 20, "Rh 4d": 20, "Ge 4s": 3, "the rest": 6}, "shares_within_0.3_eV_of_the_conduction_band_bottom_percent": {"Rh 4d": 38, "Se 4p": 21, "Ge 4p": 17, "Ge 4s": 15, "the rest": 10}, "shares_of_the_highest_filled_state_percent": {"Se 4p": 58, "Rh 4d": 21, "Ge 4p": 15, "Ge 4s": 1, "the rest": 5}, "shares_of_the_lowest_empty_state_percent": {"Rh 4d": 42, "Ge 4p": 20, "Ge 4s": 19, "Se 4p": 4, "the rest": 16}}, "structure": {"cell": {"a": 12.125, "c": 14.93}, "sites": [["Rh", "6c", 0, 0, 0.2469], ["Rh", "18f", 0.0011, 0.4973, 0.2491], ["Ge", "18f", 0.0106, 0.174, 0.8391], ["Ge", "18f", 0.0587, 0.6036, 0.106], ["Se", "18f", 0.0242, 0.1866, 0.3338], ["Se", "18f", 0.0509, 0.597, 0.5966]], "relaxed_in": "r²SCAN", "starting_structure": "a calculated one from the Materials Project"}, "ground_state": {"method": "r²SCAN", "program": "our DFT code", "energy_above_hull_meV_per_atom": 0, "magnetic_order": "none"}, "notes_on_the_results": {"notes": ["Part of Ge 4p lies far down, among the s bands, which pull its lower mark down to −9.8 eV, so that isn't given as a value.", "The remaining notes are on the crystal's structure and ground state.", "At its size, the gap in r²SCAN is typically 20 to 40% too narrow, by our tests, and can be under half the real one."]}, "run_times": {"this_property": ["Our DFT code, r²SCAN single point with density of states (32 atoms, 4×4×4 k-mesh, 7×7×7 k-mesh for the density of states): 1.7 min on 16 vCPUs (AMD EPYC)."]}}